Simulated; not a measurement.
{"formula": "Hf3Ir2AuAl3", "space_group": "P-62m", "property": "Mössbauer parameters", "of": {"nucleus": "197Au"}, "method": {"name": "r²SCAN", "program": "dft", "known_error": "Those of linear gold(I) were 11 to 38% too small, and those of square-planar gold(III) up to 1.9 mm/s off, most of all where the measured one is near zero."}, "notes": ["Spin–orbit coupling is left out, which can move the gradients at and beside Hf, Ir and Au. In our tests it moved some heavy elements' by next to nothing, and Bi's in Bi₂Se₃ by over half.", "The line was fitted to shifts from −1.47 to +2.45 mm/s, so one outside that range may be further off."], "structure": {"cell": {"a": 7.272, "c": 3.409}, "sites": [["Hf", "3f", 0.3996, 0, 0], ["Ir", "2d", "1/3", "2/3", 0.5], ["Au", "1a", 0, 0, 0], ["Al", "3g", 0.7266, 0, 0.5]], "relaxed_in": "r²SCAN", "starting_structure": "a calculated one from the Open Quantum Materials Database"}, "values": {"sites": {"Au": {"isomer_shift_mm_per_s": null, "quadrupole_splitting_mm_per_s": 3.03, "Vzz_1e21_V_per_m2": 28.6, "asymmetry": 0, "Vzz_axis": "along c"}}}, "ground_state": {"method": "r²SCAN", "program": "dft", "energy_above_hull_meV_per_atom": 38, "magnetic_order": "none"}, "notes_on_the_results": {"notes": ["The parameters are for atoms at rest. Velocities are for the γ ray of 77.3 keV. The splitting has the sign of eQVzz, for the ground level's tabulated quadrupole moment Q of +547 mb (Stone, IAEA, INDC(NDS)-0833, 2021).", "At Au the isomer shift comes out as +5.89 mm/s.", "By Löwdin's projections in the DFT code, Au's d orbitals hold 9.47 electrons, and dxy + dx²−y² − (dxz + dyz)/2 − dz² is −0.05, with z along the axis of Vzz. These counts move charge from anions to cations, so they compare only between sites with like neighbours, and to about 0.03 electron. A positive imbalance makes Vzz more positive, but uneven p orbitals, which aren't counted, often outweigh it.", "The isomer shift is against a source in Pt, from the density at the nucleus by a straight line that is fitted to the measured shifts of 12 sites. It misses those by nearly a fifth of their range, so the shift isn't given as a value."]}, "run_times": {"this_property": ["r²SCAN single point with electric field gradients (9 atoms, 3,456 k-points): 3.0 min on 4 vCPUs (Intel Xeon).", "r²SCAN single point with electric field gradients on a coarser k-mesh as a check (9 atoms, 1,539 k-points): 41 s on 4 vCPUs (Intel Xeon).", "r²SCAN single point (9 atoms, 686 k-points): 36 s on 4 vCPUs (AMD EPYC).", "Together these used 17 vCPU-minutes."]}}